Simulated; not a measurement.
{"formula": "Co3InSnS2", "space_group": "R-3m", "property": "point defect", "of": {"defect": "As on S's site"}, "method": {"name": "HSE06 supercell at one k-point, with the atoms held where r²SCAN left them after a search in PBEsol, and corrected for its size", "program": "VASP 6.6.1, with our DFT code for the band gap and the permittivities, and pydefect 0.10.1 for the correction", "known_error": "Only two deep acceptors' levels were checked, which were 0.06 and 0.13 eV deeper than measured."}, "notes": ["Charges from +1 to −1 were calculated, in a supercell of 56 atoms whose images lie 10.5 Å apart. There, at one mean-value k-point, away from Γ, VASP relaxed eight defect structures with PBEsol, and then, with r²SCAN, the best at each charge that the defect held. A relaxation stops, often at its first step in the second functional, once it is predicted to gain under 4 meV more in the first or 8 meV in the second, and that gain is counted. One that runs out of steps may have up to 50 meV left. The size correction (after Kumagai and Oba) uses a static permittivity of 51 to 52 by axis.", "The remaining notes are on the crystal's structure and ground state.", "r²SCAN puts the magnetic metals Cr, Fe and Co too low in energy beside many of their compounds, so this crystal's energy above the hull may be too high."], "caution": "Some of these results are doubtful; see the notes after them.", "values": {"stable_charges": null, "transition_levels": null}, "structure": {"cell": {"a": 5.252, "c": 13.528}, "sites": [["Co", "9d", 0.5, 0, 0.5], ["In", "3a", 0, 0, 0], ["Sn", "3b", 0, 0, 0.5], ["S", "6c", 0, 0, 0.279]], "relaxed_in": "r²SCAN", "starting_structure": "a calculated one from the Materials Project"}, "ground_state": {"method": "r²SCAN", "program": "our DFT code", "energy_above_hull_meV_per_atom": 34, "magnetic_order": "none"}, "notes_on_the_results": {"notes": ["VASP then ran HSE06 on two of the defect's structures and on the perfect cell, with the atoms held. Those are the states that were stable in r²SCAN or might become so, and the hybrid hasn't tested any other charge. The valence-band top is the perfect cell's highest level, moved by r²SCAN's step from its k-point to the true top, and the gap of 0.7 eV is HSE06's by our DFT code. These values leave out spin–orbit coupling, which hardly changes the ground state's gap.", "Its levels in HSE06 aren't settled, since not every run finished soundly.", "Counting from the valence-band top, the study from r²SCAN's energies, in the same gap, has (0/−1) shallow, under 0.01 eV from the valence-band top by a hydrogen-like model.", "These further numbers aren't settled. HSE06 has only a state at a charge of −1, and so no level.", "The remaining notes are on the crystal's structure and ground state.", "In r²SCAN, a gap as narrow as this crystal's is often half the real one, or less."]}, "run_times": {"this_property": ["Our DFT code, r²SCAN single point (7 atoms, 108 k-points): 7 s on 4 vCPUs (AMD EPYC).", "Our DFT code, HSE06 single point with band energies, 2 runs (7 atoms, 5×5×5 k-mesh): 35 s (bands at 3 k-points) and 49 s (bands at 5 k-points) on 16 vCPUs (AMD EPYC).", "Our DFT code, HSE06 single point (7 atoms, 5×5×5 k-mesh): 21 s on 16 vCPUs (AMD EPYC).", "Our DFT code, r²SCAN single point with band energies (7 atoms, 6×6×6 k-mesh, bands at 4 k-points): 7 s on 4 vCPUs (AMD EPYC).", "Our DFT code, r²SCAN DFPT Γ-point phonons, permittivity and Born charges with their ground state (7 atoms, 7×7×7 k-mesh, further k-points of its own for the field's response): 45 s on 16 vCPUs (AMD EPYC).", "pydefect, finite-size charge corrections, 8 runs: 2 to 3 s each on 4 vCPUs, summing to 18 s.", "Its runs, timed or not, include those on the perfect crystal, and the semilocal search for the defect's structures."]}}